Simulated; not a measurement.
{"formula": "La6RuAg5", "space_group": "Cmmm", "property": "orbital make-up of the electronic states", "method": {"name": "r²SCAN, with Löwdin's projections of the states", "program": "our DFT code", "known_error": "In our tests on 61 crystals, our DFT code and VASP agreed within 0.05 eV on a centre and 1 point on a share nine times in ten, but another choice of orbitals often changes a share by 10 to 60% of itself, and typically moves a centre by 0.1 eV, or by 0.3 for an early metal's d and 0.7 for a metal's p."}, "notes": ["Our DFT code projects the states on free atoms' orbitals, made orthogonal by Löwdin's method, and our own script averages over energy, so counts and shares are approximate.", "A shell's centre is the mean energy of the middle 80% of its filled states, over all its element's atoms, and its marks are the means around their 10% and 90% points. Its count includes its share of the bonds, so a formally empty shell has one too.", "Energies are from the Fermi level, and states are counted down to −12 eV, or −17 for La 5d. A shell may have gaps between its marks, so its centre is a mean and needn't be a level. Weight in a distant band can pull a mark far out, and the centre too.", "Densities of states are of both spins, and are converged to about 5%, except beside narrow peaks and in dips. Those at the Fermi level are averaged over about 0.1 eV, so beside a steep edge they take in its tail.", "The rest of the states lies in shells that aren't named, such as most elements' outer s, or in no orbital, as between the atoms. Most metals' empty p shells aren't projected on, so their neighbours' counts and shares take in part of that weight.", "The d shell of La is wide enough to take in part of the neighbours' states, so its weight in the filled states and at the Fermi level can be too high.", "The f shell of La is empty in the free atom, so its count is mixed in from other states, and its weight in the filled states and at the Fermi level depends much on the projection."], "structure": {"cell": {"a": 5.29, "b": 15.972, "c": 7.583}, "sites": [["La", "4k", 0, 0, 0.2288], ["La", "8n", 0, 0.3462, 0.24], ["Ru", "2b", 0.5, 0, 0], ["Ag", "2c", 0.5, 0, 0.5], ["Ag", "4i", 0, 0.1836, 0], ["Ag", "4j", 0, 0.1711, 0.5]], "relaxed_in": "r²SCAN", "starting_structure": "a calculated one from the Alexandria database"}, "values": {"filled_shells": {"La 5d": {"electrons_per_atom": 2.3, "centre_eV": -1.77, "lower_mark_eV": -4.6, "upper_mark_eV": -0.2}, "La 4f": {"electrons_per_atom": 0.2, "centre_eV": -1.54, "lower_mark_eV": -4.8, "upper_mark_eV": -0.1}, "Ru 4d": {"electrons_per_atom": 7.4, "centre_eV": -1.73, "lower_mark_eV": -2.4, "upper_mark_eV": -1.2}, "Ag 4d": {"electrons_per_atom": 9.7, "centre_eV": -5.09, "lower_mark_eV": -5.4, "upper_mark_eV": -4.7}}, "states_at_the_fermi_level_per_eV_per_atom": 0.92, "mean_states_per_eV_per_atom_in_ranges_from_the_fermi_level": {"−1.5 to 0 eV": 0.6, "−0.3 to 0 eV": 0.87, "0 to 0.3 eV": 0.9, "0 to 1.5 eV": 1.09}, "shares_at_the_fermi_level_percent": {"La 5d": 63, "La 4f": 7, "Ru 4d": 5, "Ag 4d": 3, "the rest": 22}, "states_at_the_fermi_level_per_eV_per_atom_of_its_element": {"La 5d": 1.15, "La 4f": 0.13, "Ru 4d": 0.5, "Ag 4d": 0.076}}, "ground_state": {"method": "r²SCAN", "program": "our DFT code", "energy_above_hull_meV_per_atom": 34, "magnetic_order": "none"}, "notes_on_the_results": {"notes": ["Within 1.5 eV of the Fermi level the density of states, per eV and atom and averaged over about 0.1 eV, is highest (1.78) at the upper end of that range. Within 1.5 eV of the Fermi level it is lowest (0.29) at −1.15 eV."]}, "run_times": {"this_property": ["Our DFT code, r²SCAN single point with density of states (12 atoms, 245 k-points, 1,521-point k-mesh for the density of states): 60 s on 16 vCPUs (AMD EPYC)."]}}